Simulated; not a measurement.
{"formula": "La3Mg3PdIn2", "space_group": "P-62m", "property": "relaxed structure and formation energy", "method": {"name": "r²SCAN", "program": "dft", "known_error": "On alloys and other crystals with few anions or none in our tests, it missed measured formation enthalpies by 0.05 eV per atom and volumes by 1.5% on average. Its competing phases and elements may have used any of our builds. Put on one zero, their energies agreed within 0.13 meV per atom in nine of ten, but about one magnetic run in fifty ended in another state."}, "notes": ["A learned potential took the relaxation's first steps, and DFT finished it. No distortion of lower symmetry was looked for, except any that an order of spins or orbitals brings, so the crystal may be unstable against one.", "The hull is built from a list of measured and predicted phases of these elements, in the same method. Most of those were relaxed by a learned potential and then loosely by DFT, which in a few left the potential's cell as it was.", "In our tests the cohesive energies of 22 transition metals missed by 0.4 eV per atom on average, and a compound carries its elements' errors in proportion.", "The states at the Fermi level are averaged over about 0.1 eV.", "Our list of phases has no other structure of this formula, so none was compared."], "values": {"formation_energy_eV_per_atom": -0.551, "energy_above_hull_meV_per_atom": 30, "cohesive_energy_eV_per_atom": 3.42, "band_gap_eV": 0.0, "states_at_fermi_level_per_eV_per_atom": 0.84, "unenhanced_sommerfeld_coefficient_mJ_per_K2_per_mol_of_atoms": 1.98, "density_g_per_cm3": 5.58, "volume_Å3_per_atom": 27.29, "magnetic_order": "none", "dimensions_of_bonding": 3, "is_polar": false, "nearest_neighbours_Å": {"Mg–Pd": 2.97, "Mg–In": 3.05, "La–Pd": 3.07}, "neighbours": {"La": "1 Pd at 3.07 Å, 4 In at 3.36 Å and 6 Mg (4 at 3.59 and 2 at 3.73 Å)", "Mg": "2 Pd at 2.97 Å, 2 Mg at 3.05 Å, 2 In at 3.05 Å and 6 La (4 at 3.59 and 2 at 3.73 Å)", "Pd": "6 Mg at 2.97 Å and 3 La at 3.07 Å", "In": "3 Mg at 3.05 Å and 6 La at 3.36 Å"}, "lowest_mixture_of_other_formulas": [{"formula": "LaMgIn", "space_group": "P-62m", "share_of_atoms": 0.667, "formation_energy_eV_per_atom": -0.542, "structure_is_by_analogy": true}, {"formula": "LaMgPd", "space_group": "P-62m", "share_of_atoms": 0.333, "formation_energy_eV_per_atom": -0.659, "structure_is_from": "the Materials Project"}], "energy_above_that_mixture_meV_per_atom": 30}, "structure": {"cell": {"a": 7.7, "c": 4.784}, "sites": [["La", "3f", 0.3992, 0, 0], ["Mg", "3g", 0.7715, 0, 0.5], ["Pd", "1a", 0, 0, 0], ["In", "2d", "1/3", "2/3", 0.5]], "relaxed_in": "r²SCAN", "before_relaxation": {"source": "a calculated one from the Open Quantum Materials Database", "space_group": "P-62m", "cell": {"a": 7.699, "c": 4.762}, "sites": [["La", "3f", 0.4015, 0, 0], ["Mg", "3g", 0.7715, 0, 0.5], ["Pd", "1a", 0, 0, 0], ["In", "2d", "1/3", "2/3", 0.5]]}}, "notes_on_the_results": {"notes": ["The formation energy is relative to double hcp La, hcp Mg, fcc Pd (ferromagnetic in r²SCAN, unlike the real metal; the moments lower that metal by about 10 meV per Pd atom) and tetragonal In.", "No lower state came from starting with parallel or opposed spins."]}, "run_times": {"relaxation_and_ground_state": ["The learned potential PET-MAD, first guess at the structure, which DFT may not use (9 atoms): 10 s on 4 vCPUs (AMD EPYC).", "r²SCAN single point, 10 runs (9 atoms): from 13 s (200 k-points, light settings) to 68 s (200 k-points, spin-polarised, light settings) on 4 vCPUs (AMD EPYC), summing to 5.7 min.", "r²SCAN single point, 8 runs (18 atoms, spin-polarised, light settings): from 18 s (100 k-points) to 1.7 min (144 k-points) on 16 vCPUs (AMD EPYC), summing to 6.4 min.", "r²SCAN relaxation (9 atoms, 200 k-points, 6 steps): 35 s on 4 vCPUs (AMD EPYC).", "r²SCAN single point with band energies (9 atoms, 200 k-points, bands at 108 k-points): 14 s on 16 vCPUs (AMD EPYC).", "Together these used 2.2 vCPU-hours."]}}